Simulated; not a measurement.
{"material": "amorphous Al₆₄Hf₃₆ oxide", "family": "amorphous high-κ oxides", "design": {"base": "Al", "second": "Hf", "second_percent": 36, "third": null, "third_percent": 0, "fourth": null, "fourth_percent": 0, "nitrogen": 0}, "nominal_atomic_percent": {"Al": 23.88, "Hf": 13.43, "O": 62.69}, "method": "The learned potential PET-MAD-S 1.6 cooled 6 melts of about 100 atoms (starting temperature 4100 to 4300 K) at 89 to 95 K/ps, with its pressure corrected to DFT's, to 45% of their starting temperature, and then to 300 K in a few ps. r²SCAN+rVV10 then relaxed each glass's atoms and volume at 0 K. Springs kept the hot anions from pairing. So fast a quench leaves more disorder than a real glass has, and the composition may really crystallise or unmix. VASP then calculated the cells in r²SCAN+rVV10 at one k-point, without spin. A learned potential proposes how the ions follow a strain or a field, and directions in which it slides are pinned. That can leave one cell's modulus a fifth too high. The moduli are Voigt's averages, an upper bound. Neighbours are counted within 1.32 times the cation's usual distance to its three nearest anions, and their means are over the cations. The mean bond length averages each kind of bond's median. The formation energy is from the elements' crystals and molecules, with no correction. The electrons' responses are plain r²SCAN's. The spectrum is of independent electrons on a finer mesh, with the empty bands raised by HSE06's shift. Tauc's line is fitted where α is 30,000 to 200,000 per cm, and no gap is given where it ends well below the cells' lowest transitions. The index is at 633 nm, from ε∞ in a finite field, with that spectrum's dispersion.", "check_against_measurements": {"summary": "Against measurements on dense films and bulk glasses of oxides and oxynitrides, this method's mean error, and its root-mean-square error in a change, were: density 1% low and 5% (45 cases); Young's modulus 18% low and 21% (29 cases); index 1% high and 3% (34 cases); dielectric constant κ 3% low and 37% (76 cases); Tauc gap 13% low and 23% (31 cases, and 1 with no value). Over amorphous materials of all sorts, they were 1% high and 2% for 50 bond lengths, and 1% high and 13% for 53 coordination numbers. No formation energy or thermal conductivity was compared.", "properties": {"density": {"bar": "met", "least_change_taken_as_resolved": "12%"}, "Young's modulus": {"bar": "missed, with an error in a change of 21% (23% among films), against a bar of 11% and 64% for predicting no change", "least_change_taken_as_resolved": "26%"}, "refractive index": {"bar": "missed, with an error in a change of 4.1% among films, against a bar of 3.5% and 19% for predicting no change", "least_change_taken_as_resolved": "7%"}, "dielectric constant κ": {"bar": "missed, with an error in a change of 37% (45% among films), against a bar of 15% and 90% for predicting no change", "least_change_taken_as_resolved": "57%"}, "Tauc gap": {"bar": "missed, with an error in a change of 23%, against a bar of 9% and 39% for predicting no change", "least_change_taken_as_resolved": "26%"}, "mean bond length": {"bar": "missed, with an error in a change of 2.7% among films, against a bar of 2% and 22% for predicting no change", "least_change_taken_as_resolved": "4%"}, "mean coordination number": {"bar": "missed, with an error in a change of 13% (15% among films), against a bar of 10% and 69% for predicting no change", "least_change_taken_as_resolved": "17%"}}}, "density_g_per_cm3": {"mean": 5.945, "standard_error": 0.054, "cells": 6}, "youngs_modulus_gpa": {"mean": 154.467, "standard_error": 6.242, "cells": 6}, "refractive_index": {"mean": 1.853, "standard_error": 0.006, "cells": 4}, "static_dielectric_constant": {"mean": 12.286, "standard_error": 0.571, "cells": 4}, "tauc_gap_ev": {"mean": 5.91, "standard_error": 0.04, "cells": 4}, "mean_coordination": {"mean": 5.249, "standard_error": 0.035, "cells": 6}, "mean_bond_length_angstrom": {"mean": 1.941, "standard_error": 0.003, "cells": 6}, "formation_energy_ev_per_atom": {"mean": -3.414, "standard_error": 0.007, "cells": 6}, "neighbours": {"Al": {"O": {"number": 4.66, "median_distance_angstrom": 1.817}}, "Hf": {"O": {"number": 6.296, "median_distance_angstrom": 2.104}}, "O": {"Al": {"number": 1.775, "median_distance_angstrom": 1.817}, "Hf": {"number": 1.349, "median_distance_angstrom": 2.104}}}, "spectrum": {"note": "Near and below the gap it includes the defect states that so fast a quench leaves.", "photon_energy_ev": [4.9, 5.4, 5.9, 6.4, 6.9, 7.4, 7.9, 8.4, 8.9], "epsilon_2": [0.0, 0.0, 0.028, 0.245, 0.861, 1.713, 2.555, 3.104, 3.258]}, "notes_on_the_results": {"remarks": ["HSE06's highest filled and lowest empty levels at Γ, which may be a defect's, lie 5.52, 5.79, 5.54, 5.60 eV apart in the cells. It puts the six levels on each side of the gap 1.16 eV further apart, on average, than r²SCAN does.", "Tauc's line is fitted to the cells' mean r²SCAN spectrum of independent electrons, raised by that much, where α is 30,000 to 200,000 cm⁻¹. α first reaches 10,000 cm⁻¹ at 6.05 eV and 100,000 cm⁻¹ at 6.80 eV.", "The cells' own indices are 1.870, 1.845, 1.845, 1.851, and those cells' mean density is 5.921 g/cm³."]}, "run_times": ["melt and quench on the learned potential PET-MAD-S 1.6, 6 runs (99 to 102 atoms): 6,459 to 9,044 s each on 4 vCPUs (AMD EPYC).", "r²SCAN+rVV10 relaxation in VASP, 6 runs (99 to 102 atoms): 198 to 369 s each on 16 vCPUs (AMD EPYC, Intel Xeon).", "r²SCAN response to a field in VASP, 4 runs (99 to 102 atoms): 593 to 1,551 s each on 16 vCPUs (AMD EPYC, Intel Xeon).", "r²SCAN+rVV10 force constants in VASP, 4 runs (99 to 102 atoms): 431 to 593 s each on 16 vCPUs (AMD EPYC, Intel Xeon).", "r²SCAN+rVV10 elastic constants in VASP, 6 runs (99 to 102 atoms): 603 to 1,334 s each on 16 vCPUs (AMD EPYC, Intel Xeon).", "HSE06 levels in VASP, 4 runs (99 to 102 atoms): 114 to 205 s each on 16 vCPUs (AMD EPYC).", "r²SCAN optical spectrum in VASP, 4 runs (99 to 102 atoms): 380 to 662 s each on 16 vCPUs (AMD EPYC, Intel Xeon)."]}